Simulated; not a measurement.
{"title": "HCl breaking the Ge–Ge back bond of (*Ge)(*Si)GeCl₂, on Si₀.₅Ge₀.₅(100)-(2×1), with one Cl on each dimer atom (after 1 HCl), at site 5", "sort": "cleavage of a back bond", "process": "chemical etching, by neutral molecules or atoms in a vacuum, with no ions, light or solvent", "equation": "(*Ge)(*Si)GeCl₂ + HCl(g) → (*Si)GeCl₃ + *GeH", "notation": "A star marks an atom that is bound to the rest of the solid, a dot a dangling bond, and (g) one molecule or atom in the gas.", "surface": "Si₀.₅Ge₀.₅(100)-(2×1), with one Cl on each dimer atom. The surface had already been through (*Ge)(*Si)(*SiCl)GeCl + HCl(g) → (*Ge)(*Si)GeCl₂ + *SiHCl. Each earlier step gave the lowest such product that a search found, whatever its barrier.", "molecules": ["HCl, hydrogen chloride"], "series": [{"series": "A molecule breaks one of a surface atom's bonds (the etchant: HCl; the proton's relay: none; the surface: Si₀.₅Ge₀.₅(100)-(2×1), with one Cl on each dimer atom; the site: 5; the atom's end groups: Cl₂; the atom's bonds to the solid: 2; the earlier steps: 1 × HCl; the kind of bond: one to the solid)", "what_changes": "the bond", "here": "to *Ge (a back bond)"}, {"series": "A molecule breaks one of a surface atom's bonds (the etchant: HCl; the proton's relay: none; the atom's end groups: Cl₂; the atom's bonds to the solid: 2; the earlier steps: 1 × HCl; the kind of bond: one to the solid)", "what_changes": "the surface and its site, and where an atom has unlike bonds the one that breaks", "here": "Si₀.₅Ge₀.₅(100)-(2×1), with one Cl on each dimer atom; site 5; (*Ge)(*Si)GeCl₂; bond to *Ge (a back bond)"}, {"series": "A molecule breaks one of a surface atom's bonds (the etchant: HCl; the proton's relay: none; the surface: Si₀.₅Ge₀.₅(100)-(2×1), with one Cl on each dimer atom; the site: 5; the atom's end groups at first: Cl; the kind of bond: one to the solid; the earlier steps' gas: HCl)", "what_changes": "the number of earlier steps on that atom, and where an atom has unlike bonds the one that breaks", "here": "1, (*Ge)(*Si)GeCl₂, bond to *Ge (a back bond)"}], "method": {"slab": "The slab was cut from the bulk crystal, with 7 atomic layers and an H-capped back. The lowest 2 layers and their H are held. For this record DFT relaxed all but the 32 held atoms of the slab's 82 (Ge₂₈Si₂₈H₁₇Cl₉), in a periodic cell of 11.07 by 11.07 Å at 90° (1.22 nm²) that is 27.5 Å high. The cell's sides and the held atoms' places were set beforehand, with our DFT code, another plane-wave PAW code.", "dft": "Plane-wave PAW DFT in VASP 6.6.1, with a cutoff of 500 eV, a 2×2 mesh of k-points shifted from Γ by 0.5 and 0.5 of a step, Gaussian smearing of 0.01 eV and a dipole correction. Each gas is one molecule in a box, at the same cutoff. The PAW datasets are VASP's Cl_h, Ge_GW, Ge_d, H_GW and Si, whose projectors are applied in real space on slabs. Of an element's two, the one with the d shell as valence is for its atoms in the bonds that the search named, those that leave, those bound to N, O or F before the step, and a gas's. Structures were converged on r²SCAN+rVV10's own forces, to 0.03 eV/Å unless a doubt says otherwise, by our optimiser, in which a learned potential only chooses the next point. A few later relaxations took BFGS steps instead. Each energy is then a single point from a fresh start, with its total moment held at a whole number. Where a closed shell on a slab had orbitals that polarise easily, or a narrow gap, a start with opposed moments was tried too, and a triplet if that won, if the gap was narrow or, in r²SCAN+rVV10, if one atom had filled and empty levels close together. A molecule with a small gap was tried at other total moments. Other methods began from r²SCAN+rVV10's moments, and on a slab kept an open shell's total. The lowest state is given, and that search can miss a lower one. The values in HSE06-D3(BJ), rev-vdW-DF2 and RPBE are such single points on r²SCAN+rVV10's structures, and not those methods' own minima or saddles. RPBE has no dispersion term, so can put a state that dispersion binds, as it does a large adsorbed molecule, far too high. Short launches in RPBE start each run, seed its spins, and print the charges of r²SCAN+rVV10's orbitals, which they then hold still. Their energies and forces, of which VASP can warn, aren't used. HSE06's exact exchange is on VASP's coarser grid (PRECFOCK = Fast), which by an estimate puts about 1% of such cases off by 0.02 to 0.05 eV, or over 10% of a small value.", "search": "Paths were searched with the potential PET-MAD (PET-MAD-S 1.6, learned from r²SCAN without spin), with D3(BJ) added. From 1 choice of reacting atoms it relaxed 95 poses with the bonds half made, tried to climb from 1 of them to saddles, and drove the bonds from 10 other starts, and found 6 paths, repeats included. 2 of the lowest paths were then tried in DFT. The record gives one that runs downhill from the gas if there is one, and otherwise the lowest, preferring those without side reactions. Each saddle has a negative curvature in DFT, and was followed down on both sides. A lower path, or another reaction altogether, may exist. Any barrier between the gas and the path's start wasn't searched for in DFT. Beside those counts, a second search from 21 new starts, with another learned potential, offered DFT one further path. The path that is given came from it. The lowest product was also sought by a second search, from new starts. DFT also relaxed another form of the surface before the step, which was built by exchanging the places of unlike groups on one or two atoms.", "clusters": "A value “on a cluster” is the slab's in HSE06-D3(BJ), plus the named method's less HSE06-D3(BJ)'s on H13Cl3Ge4Si2, which is cut from each structure around the reacting atoms, with H on its 12 cut bonds. A gas is its own cluster. Those runs are PySCF's, all-electron and scalar-relativistic (X2C), with density fitting and no counterpoise correction. The functionals are in x2c-TZVPPall with added diffuse functions, and the VV10 and rVV10 terms are evaluated on densities that were converged without them. Whatever the cluster leaves out, such as most of a molecule's binding by dispersion, stays the hybrid's. As a test of the cut, the change from r²SCAN+rVV10 to HSE06-D3(BJ) in the barrier differs by 0.07 eV between cluster and slab, or 4% of that value. In six steps of deposition, ωB97M-V's values on a cluster lay a mean 0.07 eV (6%) from its values on the whole slab in our DFT code, mostly binding more, and 0.19 eV (25%) for one adsorption.", "zero_point_terms": "They are harmonic, from the vibrations of 10 atoms at and around the reacting bonds, with all the others held. DFT's are from central differences of 0.03 Å, which soften the turning of an X–H, so that a free H₂'s or HF's reads up to about 200i cm⁻¹. "}, "known_errors": ["Where 17 saddles from the same search were set against experiments, mostly for small molecules on silicon and metals, r²SCAN+rVV10's energy from the gas was off by 0.38 eV on average (70% of their mean size), and too low in 16. Against seven measured activation energies of eliminations from silanes, halodisilanes and germanes in the gas, r²SCAN+rVV10 with zero-point terms was off by 0.18 eV on average (8%), and missed our mark on the changes between like reactions (0.28 eV off, or about 100% of their mean size). On those molecules ωB97M-V (7%) and CCSD(T) (5%) met our marks. The highest step of one atom's removal didn't predict the measured activation energies of eight whole etches of Si and SiO₂, and missed our mark. Three of those, all by halogens or their atoms, had a stage for which no path to a stable product was found, and the other five were off by 0.8 eV on average (about 80%). These checks, and any counts of repeated searches, are from calculations in our DFT code, another code. The quickest 26 of 28 steps that were searched afresh in both codes had the same sort of outcome, though in one a search found only a part of the path. Their r²SCAN+rVV10 barriers and other energies differed by a mean 0.018 eV (under 2%), and by at most 0.05 eV but for two reaction energies (0.13 and 0.28 eV), whose searches probably found different products. The other 2 weren't compared.", "In a random 44 steps with a whole barrier, a harder search from another seed moved that by a mean 0.04 eV (3%), and lowered no highest saddle by over 0.05 eV, but in two it found only a barrier 0.3 or 0.5 eV (5 or 48%) higher. Of eight with a partial or stray path, it lowered one by 1.05 eV (75% of those barriers' mean). Of 11 with no barrier, it gave a saddle in one. ", "Energies are electronic ones, extrapolated to no smearing, with no zero-point, thermal or entropy terms and no spin–orbit coupling. They hold for this slab and coverage, and the slab's size wasn't varied for this case.", "A surface that earlier steps prepared may not be in its lowest form. "], "doubts": ["The alloy is one random arrangement, with each layer half Ge and every dimer Si–Ge, whereas Ge gathers at a real face.", "Some of these results are doubtful; see the notes after them."], "reacting_bonds": {"mechanism_searched": "The reacting Ge atom gains Cl, and the Ge atom from which it parts gains H.", "site_and_mechanism": "directly", "bonds_to_form": ["Ge54–Cl83", "Ge46–H84"], "bonds_to_break": ["Cl83–H84", "Ge54–Ge46"]}, "outcome": "One saddle was found on the path.", "values": [{"quantity": "barrier", "definition": "The energy of the saddle less that of the path's start.", "eV": {"r²SCAN+rVV10": 1.72, "HSE06-D3(BJ)": 1.96, "rev-vdW-DF2": 1.58, "RPBE": 2.08, "ωB97M-V on a cluster": 2.22}, "agreement": "The slab's 3 methods with dispersion span 0.38 eV, or 22% of r²SCAN+rVV10's value.", "zero_point_term_to_add_eV": {"r²SCAN+rVV10": -0.08}}, {"quantity": "saddle's energy from the gas", "definition": "The energy of the saddle less that of the reactants apart. It's negative where the saddle lies below the gas's level.", "eV": {"r²SCAN+rVV10": 1.54, "HSE06-D3(BJ)": 1.76, "rev-vdW-DF2": 1.4, "RPBE": 2.16, "ωB97M-V on a cluster": 2.04}, "agreement": "The slab's 3 methods with dispersion agree on the sign, and span 0.36 eV, or 23% of r²SCAN+rVV10's value. RPBE, without dispersion, has the same sign as r²SCAN+rVV10.", "zero_point_term_to_add_eV": {"r²SCAN+rVV10": -0.05}}, {"quantity": "reverse barrier", "definition": "The energy of the saddle less that of the path's end.", "eV": {"r²SCAN+rVV10": 1.56, "HSE06-D3(BJ)": 1.65, "rev-vdW-DF2": 1.34, "RPBE": 1.39, "ωB97M-V on a cluster": 2.0}, "agreement": "The slab's 3 methods with dispersion span 0.31 eV, or 20% of r²SCAN+rVV10's value.", "zero_point_term_to_add_eV": {"r²SCAN+rVV10": -0.11}}, {"quantity": "largest rise", "definition": "Each method's own largest rise from one state to a later one, between the reactants and the products, among the states that it calculated. In r²SCAN+rVV10 it's from the path's start to the saddle.", "eV": {"r²SCAN+rVV10": 1.72, "HSE06-D3(BJ)": 1.96, "rev-vdW-DF2": 1.58, "RPBE": 2.16, "ωB97M-V on a cluster": 2.22}, "agreement": "The slab's 3 methods with dispersion span 0.38 eV, or 22% of r²SCAN+rVV10's value.", "zero_point_term_to_add_eV": {"r²SCAN+rVV10": -0.08}}, {"quantity": "adsorption energy", "definition": "The energy of the path's start less that of the reactants apart. It's negative where the gas binds, before it reacts. Only places near the reacting sites were searched.", "eV": {"r²SCAN+rVV10": -0.18, "HSE06-D3(BJ)": -0.2, "rev-vdW-DF2": -0.18, "RPBE": 0.08, "ωB97M-V on a cluster": -0.18}, "agreement": "The slab's 3 methods with dispersion agree on the sign, and span 0.02 eV, or 11% of r²SCAN+rVV10's value. RPBE, without dispersion, has the opposite sign to r²SCAN+rVV10.", "zero_point_term_to_add_eV": {"r²SCAN+rVV10": 0.03}}, {"quantity": "reaction energy"}, {"quantity": "reaction energy, from a lower form of the surface"}], "rate_constants": {"about": "log₁₀ of rates in s⁻¹ over one saddle at one site, by harmonic transition-state theory. Each takes its method's energies, and r²SCAN+rVV10's quantum vibrations of the atoms that the zero-point terms cover, with those under 50 cm⁻¹ raised to that. The spread is that of the methods with dispersion. It isn't the whole error, since tunnelling, other paths, anharmonic motion and the other atoms' entropy are left out. None is given where a barrier is too low for the theory, or from a molecule that the method binds by under 3kT. They haven't been checked against measurements, and aren't rates of growth or etching.", "tables": [{"of": "From the gas over the saddle. It's for a free site and an ideal gas at 1 Torr, and holds while adsorbed molecules mostly desorb again. None is given where they would mostly fill the site.", "rates": [{"celsius": 25, "log10_per_second": {"r²SCAN+rVV10": -22.7, "HSE06-D3(BJ)": -26.5, "rev-vdW-DF2": -20.4, "RPBE": -33.3, "ωB97M-V on a cluster": -31.2}, "spread_in_decades": 10.8}, {"celsius": 250, "log10_per_second": {"r²SCAN+rVV10": -11.9, "HSE06-D3(BJ)": -14.0, "rev-vdW-DF2": -10.6, "RPBE": -17.9, "ωB97M-V on a cluster": -16.7}, "spread_in_decades": 6.1}, {"celsius": 600, "log10_per_second": {"r²SCAN+rVV10": -6.0, "HSE06-D3(BJ)": -7.3, "rev-vdW-DF2": -5.2, "RPBE": -9.6, "ωB97M-V on a cluster": -8.9}, "spread_in_decades": 3.7}]}, {"of": "From the path's start over the saddle. The molecule can desorb instead, so this doesn't rank gases by how readily they react.", "rates": [{"celsius": 25, "log10_per_second": {"r²SCAN+rVV10": -16.6, "HSE06-D3(BJ)": -20.5, "rev-vdW-DF2": -14.2, "RPBE": null, "ωB97M-V on a cluster": -25.1}, "spread_in_decades": 10.9}, {"celsius": 250, "log10_per_second": {"r²SCAN+rVV10": -4.8, "HSE06-D3(BJ)": -7.0, "rev-vdW-DF2": -3.4, "RPBE": null, "ωB97M-V on a cluster": -9.6}, "spread_in_decades": 6.2}]}, {"of": "Backwards from the path's end over the saddle.", "rates": [{"celsius": 25, "log10_per_second": {"r²SCAN+rVV10": -11.8, "HSE06-D3(BJ)": -13.3, "rev-vdW-DF2": -8.1, "RPBE": -9.0, "ωB97M-V on a cluster": -19.2}, "spread_in_decades": 11.1}, {"celsius": 250, "log10_per_second": {"r²SCAN+rVV10": -1.0, "HSE06-D3(BJ)": -1.9, "rev-vdW-DF2": 1.1, "RPBE": 0.6, "ωB97M-V on a cluster": -5.3}, "spread_in_decades": 6.4}, {"celsius": 600, "log10_per_second": {"r²SCAN+rVV10": 4.8, "HSE06-D3(BJ)": 4.2, "rev-vdW-DF2": 6.0, "RPBE": 5.7, "ωB97M-V on a cluster": 2.2}, "spread_in_decades": 3.8}]}]}, "notes": ["A separate search over sites and conformers found no product of this equation alone that lies more than 0.05 eV below this path's."], "states": {"about": "All of these are r²SCAN+rVV10's, unless a key names another method. An atom's number is its place in the cell, and a bonded neighbour is any atom within about 1.3 times the sum of the covalent radii, which at a saddle can be a mere contact. Energies count from the surface before the step, with any arriving gas far away. An imaginary wavenumber is from DFT's curvature along a direction that the optimiser's model gave, so its size is roughly a lower limit. Stiff vibrations are the harmonic ones above 1300 cm⁻¹, of the atoms around the reacting bonds alone. A slab's gap and edges are those of the whole thin slab at its k-points, surface states and underside included, so they aren't the material's own. Those points omit Γ, so they can overstate even the slab's gap, and serve only to compare states. Where a molecule has no bound empty level, its LUMO is a state of its box. The dipole is the whole cell's, and is positive where its positive end is on top. Bader's charges are left out where their basins were doubtful, and on a slab with covalent bonds between like atoms, where their signs can mislead. Hirshfeld's are on another scale, and are usually several times smaller. ", "in_order": [{"state": "the surface before the step", "is": "a minimum", "lengths_Å": {"Ge54–Ge46": 2.45}, "bonded_neighbours_Å": {"Ge46": "Si53 2.37, Ge38 2.45, Ge54 2.45, Ge33 2.46", "Ge54": "Cl81 2.17, Cl78 2.18, Si43 2.41, Ge46 2.45"}, "hirshfeld_charges_e": {"Ge46": -0.01, "Ge54": 0.2}, "gap_eV": {"r²SCAN+rVV10": 1.52, "HSE06-D3(BJ)": 1.94}, "band_edges_from_the_vacuum_eV": {"r²SCAN+rVV10": {"highest_filled": -6.32, "lowest_empty": -4.79}, "HSE06-D3(BJ)": {"highest_filled": -6.61, "lowest_empty": -4.67}}, "dipole_e_Å": -0.91}, {"state": "the arriving gas", "is": "a molecule of HCl", "lengths_Å": {"Cl83–H84": 1.28}, "stiff_vibrations_per_cm": [2979], "bonded_neighbours_Å": {"Cl83": "H84 1.28", "H84": "Cl83 1.28"}, "hirshfeld_charges_e": {"Cl83": -0.11, "H84": 0.11}, "homo_lumo_gap_eV": {"r²SCAN+rVV10": 7.79, "HSE06-D3(BJ)": 8.3}}, {"state": "the path's start", "is": "a minimum", "energy_eV": -0.18, "lengths_Å": {"Ge54–Cl83": 4.81, "Ge46–H84": 5.27, "Cl83–H84": 1.28, "Ge54–Ge46": 2.45}, "stiff_vibrations_per_cm": [2879], "bonded_neighbours_Å": {"Ge46": "Si53 2.38, Ge38 2.45, Ge54 2.45, Ge33 2.46", "Ge54": "Cl81 2.16, Cl78 2.18, Si43 2.41, Ge46 2.45", "Cl83": "H84 1.28", "H84": "Cl83 1.28"}, "hirshfeld_charges_e": {"Ge46": -0.01, "Ge54": 0.2, "Cl83": -0.12, "H84": 0.06}, "gap_eV": {"r²SCAN+rVV10": 1.52, "HSE06-D3(BJ)": 1.94}, "dipole_e_Å": -1.07}, {"state": "the saddle", "is": "a saddle", "energy_eV": 1.54, "lengths_Å": {"Ge54–Cl83": 2.48, "Ge46–H84": 1.87, "Cl83–H84": 1.47, "Ge54–Ge46": 3.2}, "angles_deg": {"H84–Cl83–Ge54": 68, "Ge46–Ge54–Cl83": 70, "Cl83–H84–Ge46": 163, "Ge54–Ge46–H84": 47}, "imaginary_wavenumber_per_cm": 549, "bonded_neighbours_Å": {"Ge46": "H84 1.87, Si53 2.40, Ge33 2.45, Ge38 2.46", "Ge54": "Cl81 2.15, Cl78 2.18, Cl83 2.48, Si43 2.44", "Cl83": "H84 1.47, Ge54 2.48", "H84": "Cl83 1.47, Ge46 1.87"}, "hirshfeld_charges_e": {"Ge46": -0.05, "Ge54": 0.27, "Cl83": 0.01, "H84": 0.01}, "gap_eV": {"r²SCAN+rVV10": 0.71, "HSE06-D3(BJ)": 1.09}, "dipole_e_Å": -0.84}, {"state": "the path's end", "is": "a minimum", "energy_eV": -0.02, "lengths_Å": {"Ge54–Cl83": 2.16, "Ge46–H84": 1.53, "Cl83–H84": 2.72, "Ge54–Ge46": 3.87}, "stiff_vibrations_per_cm": [2090], "bonded_neighbours_Å": {"Ge46": "H84 1.53, Si53 2.37, Ge33 2.41, Ge38 2.41", "Ge54": "Cl81 2.15, Cl78 2.15, Cl83 2.16, Si43 2.45", "Cl83": "Ge54 2.16", "H84": "Ge46 1.53"}, "hirshfeld_charges_e": {"Ge46": 0.03, "Ge54": 0.29, "Cl83": -0.08, "H84": -0.09}, "gap_eV": {"r²SCAN+rVV10": 1.64, "HSE06-D3(BJ)": 2.06}, "dipole_e_Å": -0.91}]}, "structures": {"about": "Positions in Å of the reacting groups and the atoms that hold them, with the vacuum along +z. The minima and saddles are r²SCAN+rVV10's. The slab is periodic in its plane, so two bonded atoms may be printed a cell apart.", "the path's start": "Ge33 2.74 5.48 12.63; Ge38 0.01 8.35 12.43; Si43 4.10 9.79 13.86; Ge46 1.29 6.94 13.97; Si53 -0.53 6.03 15.19; Ge54 2.76 8.39 15.30; Cl78 4.37 7.11 16.05; Cl81 2.10 8.98 17.28; Cl83 2.99 5.67 19.26; H84 3.16 4.74 18.39", "the saddle": "Ge33 2.68 5.52 12.61; Ge38 0.03 8.35 12.46; Si43 4.22 9.84 13.89; Ge46 1.40 7.05 14.03; Si53 -0.50 5.99 15.05; Ge54 3.53 8.59 15.86; Cl78 5.58 8.31 16.54; Cl81 2.66 9.73 17.46; Cl83 2.89 6.43 16.90; H84 2.04 6.75 15.75", "the path's end": "Ge33 2.75 5.47 12.52; Ge38 -0.06 8.34 12.32; Si43 4.22 9.81 14.04; Ge46 1.29 6.94 13.75; Si53 -0.43 6.04 15.11; Ge54 3.75 8.70 16.17; Cl78 5.79 8.46 16.81; Cl81 2.79 9.92 17.65; Cl83 2.95 6.73 16.55; H84 2.18 8.06 14.30"}, "notes_on_the_results": {"doubts": ["The layer is crowded, with a Cl of the reacting atom 2.95 Å from another atom's, and the energies include that strain or its relief."]}, "run_times": ["search for the lowest product with the learned potential PET-MAD and D3(BJ), 2 runs (82 to 84 atoms): 149 to 179 s each on 16 vCPUs (AMD EPYC, Intel Xeon).", "relaxations with the learned potential PET-MAD and D3(BJ) (82 atoms): 192 s on 8 vCPUs (AMD EPYC).", "search for the step's paths with the learned potential PET-MAD and D3(BJ) (84 atoms): 846 s on 16 vCPUs (AMD EPYC).", "starts for a second search with the learned potential PET-MAD and D3(BJ) (84 atoms): 185 s on 8 vCPUs (Intel Xeon).", "searches for saddles and their ends with a learned potential, and not DFT (84 atoms): 31 s on one shared H100.", "single points on a second search's paths with the learned potential PET-MAD and D3(BJ) (84 atoms): 48 s on 4 vCPUs (AMD EPYC).", "first guesses at the step's saddles with the learned potential PET-MAD and D3(BJ) (84 atoms): 270 s on 16 vCPUs (AMD EPYC).", "relaxations with a learned potential, and not DFT (84 atoms): 33 s on one shared H100.", "checks of the proposed structures with the learned potential PET-MAD and D3(BJ) (84 atoms): 13 s on 8 vCPUs (Intel Xeon).", "single points of a molecule or a capped cluster in HSE06-D3(BJ), ωB97M-V, r²SCAN+rVV10, in a triple-zeta basis, in PySCF, 4 runs (20 to 22 atoms): 162 to 267 s each on 16 vCPUs (AMD EPYC, Intel Xeon).", "single points of a molecule or a capped cluster in HSE06-D3(BJ), ωB97M-V, r²SCAN+rVV10, in a triple-zeta basis, in PySCF (2 atoms): 6 s on 8 vCPUs (AMD EPYC)."]}